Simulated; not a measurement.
{"formula": "Sc6NiGa3", "space_group": "P2_1/m", "property": "electric field gradients and quadrupole couplings", "method": {"name": "r²SCAN", "program": "our DFT code", "known_error": "In our tests on 74 crystals, 83 quadrupole couplings of various elements lay typically 10% from the measured ones, and within 25% four times in five, though small ones can be far off."}, "notes": ["The gradients are for atoms at rest. Vzz is the tensor's principal value of largest size. A coupling is the size of eQVzz/h, for the isotope's tabulated quadrupole moment Q (Stone, IAEA, INDC(NDS)-0833, 2021). A site's number counts its element's sites in the structure's order.", "The gradient at Ni is less sure than the known error says. In our repeats of gradients over 0.3 × 10²¹ V/m² that passed our other checks, our DFT code's and VASP's sizes differed by over a quarter at 17 of 48 sites of Ni and 12 of 44 of Ir, against 4% of all others."], "caution": "Some of these results are doubtful; see the notes after them.", "structure": {"cell": {"a": 8.745, "b": 4.615, "c": 10.258, "beta": 109.89}, "sites": [["Sc", "2e", 0.0355, 0.25, 0.406], ["Sc", "2e", 0.2444, 0.25, 0.0134], ["Sc", "2e", 0.3765, 0.25, 0.3448], ["Sc", "2e", 0.391, 0.25, 0.6455], ["Sc", "2e", 0.6206, 0.25, 0.1448], ["Sc", "2e", 0.8504, 0.25, 0.8131], ["Ni", "2e", 0.6029, 0.25, 0.8828], ["Ga", "2e", 0.1291, 0.25, 0.7256], ["Ga", "2e", 0.7181, 0.25, 0.5151], ["Ga", "2e", 0.9522, 0.25, 0.1101]], "relaxed_in": "r²SCAN", "starting_structure": "a calculated one from the Alexandria database"}, "values": {"sites": {"Sc1": {"Vzz_1e21_V_per_m2": -0.62, "asymmetry": 0.84, "isotope": "45Sc", "quadrupole_coupling_size_MHz": 3.29, "highest_NQR_line_MHz": 0.653}, "Sc2": {"Vzz_1e21_V_per_m2": 3.66, "asymmetry": 0.49, "isotope": "45Sc", "quadrupole_coupling_size_MHz": 19.5, "highest_NQR_line_MHz": 4.07}, "Sc3": {"Vzz_1e21_V_per_m2": -1.96, "asymmetry": 0.07, "isotope": "45Sc", "quadrupole_coupling_size_MHz": 10.4, "highest_NQR_line_MHz": 2.24}, "Sc4": {"Vzz_1e21_V_per_m2": -2.2, "asymmetry": 0.6, "isotope": "45Sc", "quadrupole_coupling_size_MHz": 11.7, "highest_NQR_line_MHz": 2.41}, "Sc5": {"Vzz_1e21_V_per_m2": 1.75, "asymmetry": 0.7, "isotope": "45Sc", "quadrupole_coupling_size_MHz": 9.31, "highest_NQR_line_MHz": 1.89}, "Sc6": {"Vzz_1e21_V_per_m2": -3.0, "asymmetry": 0.25, "isotope": "45Sc", "quadrupole_coupling_size_MHz": 15.9, "highest_NQR_line_MHz": 3.4}, "Ni": {"Vzz_1e21_V_per_m2": -3.51, "asymmetry": 0.93, "isotope": "61Ni", "quadrupole_coupling_size_MHz": 13.7, "highest_NQR_line_MHz": 7.79}, "Ga1": {"Vzz_1e21_V_per_m2": 3.38, "asymmetry": 0.17, "Vzz_axis": "along b", "isotope": "69Ga", "quadrupole_coupling_size_MHz": 14.0, "highest_NQR_line_MHz": 7.01}, "Ga2": {"Vzz_1e21_V_per_m2": 7.49, "asymmetry": 0.69, "Vzz_axis": "at 84° to its shortest bond (to Sc)", "isotope": "69Ga", "quadrupole_coupling_size_MHz": 31.0, "highest_NQR_line_MHz": 16.7}, "Ga3": {"Vzz_1e21_V_per_m2": -3.64, "asymmetry": 0.31, "Vzz_axis": "towards a neighbouring Ni", "isotope": "69Ga", "quadrupole_coupling_size_MHz": 15.0, "highest_NQR_line_MHz": 7.64}}}, "ground_state": {"method": "r²SCAN", "program": "our DFT code", "energy_above_hull_meV_per_atom": 98, "magnetic_order": "none"}, "notes_on_the_results": {"notes": ["By Löwdin's projections, Ga1's p orbital along the axis of Vzz holds 0.84 electrons, and the two across it 0.93 each on average; Ga2's p orbital along the axis of Vzz holds 0.88 electrons, and the two across it 1.01 each on average; Ga3's p orbital along the axis of Vzz holds 1.02 electrons, and the two across it 0.82 each on average. These counts move charge from anions to cations, so they compare only between sites with like neighbours, and to about 0.03 electron. In our tests an imbalance of under 0.2 electron followed the gradient poorly.", "At Sc1, Sc2, Sc3, Sc4, Sc5, Sc6 and Ni, a coarser mesh of k-points may change the gradient by up to a quarter, or by 0.04 × 10²¹ V/m² where it is small.", "Where the asymmetry is near 1, Vzz's sign and axis say little."]}, "run_times": {"this_property": ["Our DFT code, r²SCAN single point with electric field gradients, 2 runs (20 atoms): 31 s (480 k-points) and 63 s (240 k-points) on 16 vCPUs.", "Our DFT code, r²SCAN single point (20 atoms, 240 k-points): 68 s on 16 vCPUs (Intel Xeon).", "Together these used 43 vCPU-minutes."]}}